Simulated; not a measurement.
{"formula": "K3Nb2AsSe11", "space_group": "Cc", "property": "each d shell's own U and V, and the gap and moments with them", "method": {"name": "linear response for U and V, starting from the crystal as relaxed in r²SCAN+rVV10", "program": "dft", "settings": {"element": "Nb"}, "run_in": "PBEsol+U+V", "as_run": ["The DFT code calculated U and V by linear response in PBEsol, without spin and with no atom moved, and repeated that until they were self-consistent."], "by_quantity": ["band gap: PBEsol with its own U and V"], "in_general": "U, the repulsion within a d shell, and V, that with the ligands' p shells, come from their occupations' response to shifted levels, self-consistently in PBEsol, on the ground state's structure and magnetic order. A U belongs to its functional and orbitals, here the 2+ ions'. Gaps missed measured ones by 0.7 eV on average. A 3d oxide's valence top can be falsely O p, as in LiCoO₂. The DFT code calculates the states, their responses and each U and V. Our own scripts take means, gaps and orbitals' shares from its outputs, and the middle of any V that it gives only as a range.", "caveats": ["U and V are calculated, but the orbitals on which they act were chosen here partly for giving gaps nearer to some measured ones, perhaps including this crystal's."]}, "notes": ["The DFT code calculated U and V by linear response in PBEsol, without spin and with no atom moved, and repeated that until they were self-consistent."], "values": {"mean_U_by_linear_response_in_eV": 3.58, "mean_V_to_the_ligands_by_linear_response_in_eV": 0.44, "band_gap_by_PBEsol+U+V_in_eV": 1.27, "largest_moment_of_an_atom_by_PBEsol+U+V_in_μB": 0, "d_share_of_the_valence-band_top_by_PBEsol+U+V_in_%": 4}, "structure": {"cell": {"a": 14.928, "b": 12.868, "c": 9.944, "beta": 100.68}, "sites": [["K", "4a", 0, 0.0687, 0], ["K", "4a", 0.1174, 0.4192, 0.7527], ["K", "4a", 0.2453, 0.0758, 0.6643], ["Nb", "4a", 0.1996, 0.2265, 0.2715], ["Nb", "4a", 0.3851, 0.2927, 0.0865], ["As", "4a", 0.4619, 0.1501, 0.8164], ["Se", "4a", 0.0391, 0.1704, 0.6717], ["Se", "4a", 0.0881, 0.3115, 0.0707], ["Se", "4a", 0.1184, 0.3494, 0.4265], ["Se", "4a", 0.127, 0.0751, 0.3305], ["Se", "4a", 0.2031, 0.2017, 0.0107], ["Se", "4a", 0.2995, 0.4658, 0.0251], ["Se", "4a", 0.3088, 0.4064, 0.2503], ["Se", "4a", 0.3334, 0.2465, 0.4824], ["Se", "4a", 0.3695, 0.1548, 0.293], ["Se", "4a", 0.393, 0.3168, 0.8251], ["Se", "4a", 0.3957, 0.0916, 0.0096]], "relaxed_in": "r²SCAN+rVV10", "starting_structure": "a measured one from the Crystallography Open Database"}, "notes_on_the_results": {"notes": ["U: Nb1 3.56 and Nb2 3.60 eV. V: Nb–Se 0.67 eV at 2.35 Å and 0.32 eV at 2.93 Å, with 0.32 to 0.63 eV at lengths between.", "Raising the d levels of one Nb atom drives electrons out of its shell at 0.812 per eV with the potential held, and at 0.216 once the other electrons have responded, on average over the Nb atoms. U is roughly the difference of those two rates' reciprocals.", "Occupations of the natural d orbitals, out of 1: Nb1, 3.53 electrons, 0.41, 0.40, 0.38, 0.30, 0.28 of each spin; Nb2, 3.51 electrons, 0.42, 0.40, 0.35, 0.31, 0.28 of each spin.", "Band gap: U and V give 1.27 eV, the same U alone gives 1.19 eV, and plain PBEsol gives 1.17 eV.", "Within 0.3 eV of the k-mesh's band edges, the valence band is 90% Se p and 4% Nb d, and the conduction band 57% Se p, 17% As p and 12% Nb d. Here d is counted on the 2+ ions' orbitals."]}, "run_times": {"this_calculation": ["PBEsol+U+V self-consistent Hubbard parameters by DFPT with ground states and bands (34 atoms, 2 k-points, 2-point q-mesh): 39 min on 60 vCPUs (AMD EPYC)."]}}